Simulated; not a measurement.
{"formula": "HfSe3", "space_group": "P2_1/m", "property": "electric field gradients and quadrupole couplings", "method": {"name": "r²SCAN+rVV10", "program": "dft", "known_error": "In our tests on 74 crystals, 83 quadrupole couplings of various elements lay typically 10% from the measured ones, and within 25% four times in five, though small ones can be far off."}, "notes": ["The gradients are for atoms at rest. Vzz is the tensor's principal value of largest size. A coupling is the size of eQVzz/h, for the isotope's tabulated quadrupole moment Q (Stone, IAEA, INDC(NDS)-0833, 2021). A site's number counts its element's sites in the structure's order.", "Spin–orbit coupling is left out, which can move the gradients at and beside Hf. In our tests it moved some heavy elements' by next to nothing, and Bi's in Bi₂Se₃ by over half.", "The remaining notes are on the crystal's structure and ground state.", "With spin–orbit coupling a gap in r²SCAN+rVV10 is usually too narrow, so it needn't be nearer the real one than the gap without."], "caution": "The crystal's structure or ground state is in some doubt; see the notes after the results.", "structure": {"cell": {"a": 5.404, "b": 3.726, "c": 9.463, "beta": 97.66}, "sites": [["Hf", "2e", 0.2139, 0.25, 0.3435], ["Se", "2e", 0.047, 0.25, 0.8259], ["Se", "2e", 0.6118, 0.25, 0.8307], ["Se", "2e", 0.7372, 0.25, 0.4469]], "relaxed_in": "r²SCAN+rVV10", "starting_structure": "a calculated one from the Materials Project"}, "values": {"sites": {"Hf": {"Vzz_1e21_V_per_m2": 3.88, "asymmetry": 0.38, "Vzz_axis": "along a", "isotope": "177Hf", "quadrupole_coupling_size_MHz": 317, "highest_NQR_line_MHz": 66.8}, "Se1": {"Vzz_1e21_V_per_m2": 50.4, "asymmetry": 0.08}, "Se2": {"Vzz_1e21_V_per_m2": 50.8, "asymmetry": 0.07}, "Se3": {"Vzz_1e21_V_per_m2": -4.78, "asymmetry": 0.54}}}, "ground_state": {"method": "r²SCAN+rVV10", "program": "dft", "energy_above_hull_meV_per_atom": 0, "magnetic_order": "none"}, "notes_on_the_results": {"notes": ["The remaining notes are on the crystal's structure and ground state.", "At its size, the gap in r²SCAN+rVV10 is typically 20 to 40% too narrow, by our tests, and can be under half the real one."]}, "run_times": {"this_property": ["r²SCAN+rVV10 single point with electric field gradients (8 atoms, 210 k-points): 13 s on 4 vCPUs (AMD EPYC)."]}}